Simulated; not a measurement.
{"formula": "LuNi4Au", "space_group": "F-43m", "property": "relaxed structure and formation energy", "method": {"name": "r²SCAN", "program": "dft", "known_error": "On magnetic metals in our tests, it missed measured formation enthalpies by 0.08 eV per atom and volumes by 2% on average. Its competing phases and elements may have used one too. Put on one zero, their energies agreed within 0.13 meV per atom in nine of ten, but about one magnetic run in fifty ended in another state."}, "notes": ["A learned potential took the relaxation's first steps, and DFT finished it. No distortion of lower symmetry was looked for, except any that an order of spins or orbitals brings, so the crystal may be unstable against one.", "The values with spin–orbit coupling rest on a further run, with no atom moved and the spins started along c. All the others leave it out.", "The hull is built from a list of measured and predicted phases of these elements, in the same method. Most of those were relaxed by a learned potential and then loosely by DFT, which in a few left the potential's cell as it was.", "In our tests the cohesive energies of 22 transition metals missed by 0.4 eV per atom on average, and a compound carries its elements' errors in proportion.", "The states at the Fermi level are averaged over about 0.1 eV.", "The formation energy is relative to hcp Lu (ferromagnetic in r²SCAN, unlike the real metal; the moments lower it by about 25 meV per atom), ferromagnetic fcc Ni and fcc Au.", "Our list of phases has no other structure of this formula, so none was compared."], "caution": "Some of these results are doubtful; see the notes after them.", "values": {"formation_energy_eV_per_atom": -0.376, "energy_above_hull_meV_per_atom": 4, "cohesive_energy_eV_per_atom": 4.77, "band_gap_eV": 0.0, "states_at_fermi_level_per_eV_per_atom": 0.86, "unenhanced_sommerfeld_coefficient_mJ_per_K2_per_mol_of_atoms": 2.02, "density_g_per_cm3": 12.51, "volume_Å3_per_atom": 13.42, "magnetic_order": "ferromagnetic", "kind_of_order_is_decided_in_this_method": true, "net_moment_μB_per_formula_unit": 1.29, "formation_energy_with_spin_orbit_eV_per_atom": -0.386, "band_gap_with_spin_orbit_eV": 0.0, "dimensions_of_bonding": 3, "is_polar": false, "nearest_neighbours_Å": {"Ni–Ni": 2.41, "Lu–Ni": 2.84, "Ni–Au": 2.84}, "neighbours": {"Lu": "12 Ni at 2.84 Å and 4 Au at 2.97 Å", "Ni": "6 Ni (3 at 2.41 and 3 at 2.44 Å), 3 Au at 2.84 Å and 3 Lu at 2.84 Å [icosahedron]", "Au": "12 Ni at 2.84 Å and 4 Lu at 2.97 Å"}, "lowest_mixture_of_other_formulas": [{"formula": "LuNi5", "space_group": "P6/mmm", "share_of_atoms": 0.5, "formation_energy_eV_per_atom": -0.301, "structure_is_from": "the Materials Project"}, {"formula": "LuAu2", "space_group": "I4/mmm", "share_of_atoms": 0.25, "formation_energy_eV_per_atom": -0.918, "structure_is_from": "the Materials Project"}, {"formula": "Ni", "share_of_atoms": 0.25}], "energy_above_that_mixture_meV_per_atom": 4}, "structure": {"cell": {"a": 6.855}, "sites": [["Lu", "4a", 0, 0, 0], ["Ni", "16e", 0.6242, 0.6242, 0.6242], ["Au", "4c", 0.25, 0.25, 0.25]], "relaxed_in": "r²SCAN", "before_relaxation": {"source": "a calculated one from the Materials Project", "space_group": "F-43m", "cell": {"a": 6.918}, "sites": [["Lu", "4a", 0, 0, 0], ["Ni", "16e", 0.6247, 0.6247, 0.6247], ["Au", "4c", 0.25, 0.25, 0.25]]}}, "notes_on_the_results": {"notes": ["The relaxed crystal is itself among the listed phases, one from the Materials Project, and the Materials Project or the COD lists a sample in its space group.", "DFT often gives a metal weak moments that the real one lacks, so this one's may not be real.", "Its states at the Fermi level have no value with spin–orbit coupling, since the ground state and the further runs with it and without it don't all have the same net moment, which may or may not be the coupling's doing."]}, "run_times": {"relaxation_and_ground_state": ["r²SCAN single point, 11 runs: from 8 s (6 atoms, 8×8×8 k-mesh, light settings) to 65 s (12 atoms, 256 k-points, spin-polarised, light settings) on 4 vCPUs (AMD EPYC), summing to 6.4 min.", "r²SCAN relaxation, 2 runs (6 atoms, 4 steps): 17 s (10×10×10 k-mesh) and 19 s (8×8×8 k-mesh, spin-polarised) on 4 vCPUs (AMD EPYC).", "r²SCAN single point (6 atoms, 8×8×8 k-mesh, spin-polarised, light settings): 54 s on 4 vCPUs (AMD EPYC).", "r²SCAN single point with band energies (6 atoms, 10×10×10 k-mesh, bands at 108 k-points, spin-polarised): 40 s on 4 vCPUs (AMD EPYC).", "r²SCAN single point with density of states (6 atoms, 6×6×6 k-mesh, 12×12×12 k-mesh for the density of states, spin-polarised): 15 s on 4 vCPUs (AMD EPYC).", "r²SCAN+SOC single point with density of states (6 atoms, 6×6×6 k-mesh, 12×12×12 k-mesh for the density of states): 76 s on 16 vCPUs (AMD EPYC).", "Together these used 56 vCPU-minutes."]}}